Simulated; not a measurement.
{"material": "amorphous Ta₆₆Zr₂₂Si₁₂ oxide", "family": "amorphous high-κ oxides", "design": {"base": "Ta", "second": "Si", "second_percent": 12, "third": "Zr", "third_percent": 22, "fourth": null, "fourth_percent": 0, "nitrogen": 0}, "nominal_atomic_percent": {"O": 69.97, "Si": 3.6, "Ta": 19.82, "Zr": 6.61}, "method": "One cell of this glass, which learned potentials quenched from the melt and DFT then relaxed. One cell's values scatter about the glass's. Springs kept the hot anions from pairing. So fast a quench leaves more disorder than a real glass has, and the composition may really crystallise or unmix. VASP then calculated the cells in r²SCAN+rVV10 at one k-point, without spin. A cell counts as relaxed if no force is over 0.15 eV/Å. A learned potential proposes how the ions follow a strain or a field, and directions in which it slides are pinned. That can leave one cell's modulus a fifth too high. The moduli are Voigt's averages, an upper bound. Neighbours are counted within 1.32 times the cation's usual distance to its three nearest anions, and their means are over the cations. The mean bond length averages each kind of bond's median. The formation energy is from the elements' crystals and molecules, whose runs had their own cutoff and k-meshes, with no correction. The electrons' responses are plain r²SCAN's. The spectrum is of independent electrons on a finer mesh, with the empty bands raised by HSE06's shift. Tauc's line is fitted where α is 30,000 to 200,000 per cm, and no gap is given where it ends well below the cells' lowest transitions. The index is at 633 nm, from ε∞ in a finite field, with that spectrum's dispersion.", "check_against_measurements": {"summary": "Against measurements on dense films and bulk glasses of oxides and oxynitrides, this method's mean error, and its root-mean-square error in a change, were: density 1% low and 5% (45 cases); Young's modulus 18% low and 21% (29 cases); index 1% high and 3% (34 cases); dielectric constant κ 3% low and 37% (76 cases); Tauc gap 13% low and 23% (31 cases, and 1 with no value). Over amorphous materials of all sorts, they were 1% high and 2% for 50 bond lengths, and 1% high and 13% for 53 coordination numbers. No formation energy or thermal conductivity was compared.", "properties": {"density": {"bar": "met", "least_change_taken_as_resolved": "12%"}, "Young's modulus": {"bar": "missed, with an error in a change of 21% (23% among films), against a bar of 11% and 64% for predicting no change", "least_change_taken_as_resolved": "26%"}, "refractive index": {"bar": "missed, with an error in a change of 4.1% among films, against a bar of 3.5% and 19% for predicting no change", "least_change_taken_as_resolved": "7%"}, "dielectric constant κ": {"bar": "missed, with an error in a change of 37% (45% among films), against a bar of 15% and 90% for predicting no change", "least_change_taken_as_resolved": "57%"}, "Tauc gap": {"bar": "missed, with an error in a change of 23%, against a bar of 9% and 39% for predicting no change", "least_change_taken_as_resolved": "26%"}, "mean bond length": {"bar": "missed, with an error in a change of 2.7% among films, against a bar of 2% and 22% for predicting no change", "least_change_taken_as_resolved": "4%"}, "mean coordination number": {"bar": "missed, with an error in a change of 13% (15% among films), against a bar of 10% and 69% for predicting no change", "least_change_taken_as_resolved": "17%"}}}, "atoms_in_the_cell": {"O": 70, "Si": 4, "Ta": 20, "Zr": 6}, "density_g_per_cm3": 6.88, "youngs_modulus_gpa": 85.931, "mean_coordination": 5.733, "mean_bond_length_angstrom": 1.977, "formation_energy_ev_per_atom": -3.125, "bulk_modulus_gpa": 73.5, "shear_modulus_gpa": 32.92, "failures": [], "structure_from_the_learned_potential": {"cubic_cell_side_angstrom": 10.987, "positions_angstrom": {"O": [[9.806, 7.29, 10.552], [4.012, 9.393, 9.338], [6.547, 0.185, 10.085], [6.688, 10.156, 3.632], [6.299, 5.285, 1.719], [0.573, 8.444, 1.439], [6.2, 2.334, 7.83], [6.159, 0.838, 5.696], [0.701, 5.595, 0.31], [9.697, 1.811, 2.503], [3.733, 5.118, 0.673], [4.967, 7.63, 3.052], [10.032, 0.205, 0.447], [3.627, 4.204, 3.051], [10.51, 1.222, 4.877], [0.011, 8.002, 7.023], [8.057, 2.253, 4.508], [3.838, 1.383, 3.396], [2.148, 2.611, 1.354], [2.59, 10.709, 0.221], [9.815, 10.116, 2.865], [2.093, 10.434, 7.55], [1.356, 5.548, 6.328], [3.792, 1.662, 6.925], [0.916, 4.981, 2.841], [4.544, 0.991, 0.983], [5.043, 9.271, 0.9], [8.398, 8.767, 4.881], [7.729, 7.566, 2.119], [0.181, 4.153, 8.005], [10.242, 3.679, 4.441], [1.176, 6.763, 8.784], [2.63, 3.415, 5.243], [3.746, 1.044, 9.433], [6.641, 6.701, 7.963], [2.756, 7.542, 0.365], [9.028, 5.282, 1.858], [7.519, 5.847, 10.463], [2.958, 9.863, 2.65], [9.631, 5.926, 5.901], [0.85, 2.108, 7.03], [8.107, 10.583, 6.555], [1.109, 9.163, 9.588], [5.296, 3.626, 9.968], [3.223, 3.933, 8.128], [5.151, 2.978, 5.039], [3.854, 7.508, 7.25], [8.884, 2.617, 7.129], [4.85, 6.582, 9.853], [8.554, 7.899, 7.339], [0.965, 0.4, 2.361], [6.671, 8.407, 9.88], [7.062, 4.502, 6.22], [10.68, 7.415, 3.825], [5.961, 9.403, 7.426], [9.336, 5.78, 8.682], [4.245, 5.564, 5.178], [9.858, 3.417, 10.058], [0.7, 1.28, 9.434], [2.204, 8.386, 5.478], [4.589, 10.018, 5.218], [10.485, 10.772, 7.397], [0.017, 9.757, 5.169], [2.518, 7.384, 3.215], [2.336, 0.378, 5.093], [7.809, 10.118, 1.152], [6.095, 7.801, 5.427], [7.889, 5.801, 3.971], [8.888, 1.18, 9.268], [8.974, 9.322, 9.375]], "Si": [[9.607, 2.277, 4.067], [10.383, 0.419, 2.001], [4.024, 4.076, 4.619], [7.586, 5.97, 2.384]], "Ta": [[2.303, 4.437, 1.751], [9.561, 9.361, 6.461], [5.24, 8.034, 8.505], [7.206, 2.67, 6.174], [6.586, 9.816, 5.629], [3.695, 8.29, 1.888], [0.909, 7.539, 10.863], [8.069, 9.289, 2.8], [1.907, 10.89, 9.437], [8.161, 7.443, 9.284], [5.499, 5.24, 10.896], [8.45, 10.738, 10.397], [2.84, 0.836, 1.915], [1.823, 3.818, 6.894], [4.257, 0.941, 5.214], [4.508, 2.515, 8.516], [10.182, 2.347, 8.551], [10.78, 6.077, 7.467], [0.759, 0.419, 6.018], [4.865, 10.652, 10.664]], "Zr": [[10.131, 5.532, 3.786], [1.009, 8.774, 3.551], [9.646, 5.23, 10.841], [4.01, 7.534, 4.922], [7.538, 6.461, 6.021], [1.994, 8.339, 7.526]]}}, "structure_relaxed_by_dft": {"cubic_cell_side_angstrom": 10.923, "positions_angstrom": {"O": [[9.76, 7.258, 10.491], [3.974, 9.359, 9.292], [6.504, 0.234, 10.039], [6.612, 10.024, 3.588], [6.273, 5.133, 1.735], [0.589, 8.45, 1.427], [6.199, 2.208, 7.733], [6.093, 0.811, 5.568], [0.695, 5.522, 0.326], [9.662, 1.801, 2.384], [3.71, 4.958, 0.568], [4.899, 7.469, 3.012], [9.98, 0.076, 0.379], [3.621, 4.219, 2.99], [10.484, 1.233, 4.762], [10.89, 7.987, 7.109], [8.003, 2.216, 4.398], [3.835, 1.459, 3.38], [2.031, 2.583, 1.414], [2.596, 10.64, 0.243], [9.746, 10.075, 2.895], [2.041, 10.403, 7.499], [1.39, 5.56, 6.292], [3.74, 1.651, 6.871], [0.977, 5.066, 2.88], [4.508, 1.042, 0.985], [5.035, 9.226, 0.927], [8.32, 8.739, 4.962], [7.651, 7.458, 2.106], [0.205, 4.111, 7.937], [10.167, 3.675, 4.344], [1.19, 6.696, 8.774], [2.603, 3.38, 5.17], [3.723, 1.057, 9.381], [6.566, 6.631, 7.985], [2.742, 7.422, 0.395], [9.01, 5.215, 1.86], [7.504, 5.821, 10.438], [3.013, 9.861, 2.667], [9.604, 5.913, 5.853], [0.876, 2.115, 6.965], [8.005, 10.61, 6.564], [1.129, 9.106, 9.555], [5.388, 3.626, 9.824], [3.286, 3.946, 8.068], [5.141, 2.988, 5.019], [3.836, 7.458, 7.251], [8.831, 2.563, 7.02], [4.91, 6.695, 9.997], [8.438, 7.794, 7.283], [0.945, 0.285, 2.347], [6.763, 8.5, 9.812], [7.012, 4.465, 6.21], [10.507, 7.507, 3.717], [5.929, 9.344, 7.406], [9.293, 5.716, 8.638], [4.183, 5.543, 5.17], [9.764, 3.352, 9.928], [0.735, 1.328, 9.422], [2.12, 8.362, 5.506], [4.527, 9.9, 5.202], [10.38, 0.034, 7.436], [10.832, 9.71, 5.295], [2.448, 7.453, 3.248], [2.29, 0.288, 4.974], [7.812, 9.947, 1.123], [6.025, 7.729, 5.396], [7.845, 5.735, 3.97], [8.804, 1.134, 9.244], [9.057, 9.287, 9.04]], "Si": [[9.555, 2.27, 3.951], [10.306, 0.372, 1.93], [3.996, 4.065, 4.562], [7.554, 5.866, 2.38]], "Ta": [[2.26, 4.422, 1.7], [9.445, 9.393, 6.662], [5.211, 7.973, 8.498], [7.128, 2.63, 6.055], [6.532, 9.736, 5.605], [3.664, 8.237, 1.881], [0.895, 7.503, 10.803], [8.031, 9.167, 2.813], [1.919, 10.862, 9.389], [8.15, 7.385, 9.226], [5.514, 5.19, 10.857], [8.377, 10.558, 10.259], [2.82, 0.831, 1.933], [1.864, 3.818, 6.851], [4.185, 0.91, 5.171], [4.538, 2.5, 8.454], [10.109, 2.245, 8.415], [10.735, 6.029, 7.425], [0.742, 0.441, 5.961], [4.834, 10.607, 10.63]], "Zr": [[10.122, 5.56, 3.768], [0.942, 8.86, 3.554], [9.602, 5.125, 10.758], [3.938, 7.512, 4.906], [7.478, 6.41, 5.963], [1.979, 8.302, 7.532]]}}, "run_times": ["melt and quench on the learned potential PET-MAD-S 1.6 (with VASP's single points, to correct its pressure), 6 runs (100 to 103 atoms): 4,906 to 6,166 s each on 4 vCPUs (AMD EPYC, Intel Xeon).", "r²SCAN+rVV10 relaxation in VASP, 6 runs (100 to 103 atoms): 576 to 783 s each on 16 vCPUs (AMD EPYC, Intel Xeon).", "r²SCAN response to a field in VASP, 4 runs (100 to 103 atoms): 1,508 to 3,324 s each on 16 vCPUs (AMD EPYC, Intel Xeon).", "r²SCAN+rVV10 force constants in VASP, 4 runs (100 to 103 atoms): 516 to 1,100 s each on 16 vCPUs (AMD EPYC, Intel Xeon).", "r²SCAN+rVV10 elastic constants in VASP, 6 runs (100 to 103 atoms): 963 to 1,800 s each on 16 vCPUs (AMD EPYC, Intel Xeon).", "HSE06 levels in VASP, 4 runs (100 to 103 atoms): 225 to 306 s each on 16 vCPUs (AMD EPYC).", "r²SCAN optical spectrum in VASP, 4 runs (100 to 103 atoms): 432 to 787 s each on 16 vCPUs (AMD EPYC, Intel Xeon)."]}